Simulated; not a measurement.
{"formula": "VCrMnAl", "space_group": "F-43m", "property": "optical response and colour of a metal", "method": {"name": "r²SCAN", "program": "dft", "known_error": "In our tests on 21 metals, its reflectance near 633 nm missed the measured one by 4 percentage points in the median, but by 19 to 28 in copper, TiN and AuAl₂, and in an earlier test by 38 in VN."}, "notes": ["The spectrum is that of independent particles, without local fields or spin–orbit coupling. The free electrons' damping isn't calculated, but taken as 0.1 eV. The transitions between bands are smeared by 0.1 eV, and their lifetimes, which would smooth peaks and dips, are left out.", "A reflectance is a flat surface's at normal incidence, and the colour is that of its mirror reflection in daylight. They and ε are means over polarisations. The film is free-standing and has that mean ε, and the sunlight is AM1.5G. The sphere is far smaller than the wavelength, and a value for a range is a mean over photon energy. The dip is the lowest clear local minimum from 390 to 750 nm, and its place is only rough.", "These are the figures of the magnetic order that is given, and can change much with that order. The plasma energy and colour can be far off if the moments are false.", "The remaining notes are on the crystal's structure and ground state.", "r²SCAN can give a metal moments that are too large, or that the real one lacks, and can choose the wrong order."], "caution": "Some of these results are doubtful; see the notes after them.", "values": {"unscreened_plasma_energy_of_free_electrons_eV": null, "lowest_plasmon_eV": null, "interband_onset_eV": null, "reflectance_percent": {"450 nm": 53, "550 nm": 47, "633 nm": 48, "650 nm": 50}, "permittivity_at_633_nm": {"ε1": 6.3, "ε2": 19}, "dip_in_reflectance": {"wavelength_nm": 580, "reflectance_percent": 46}, "interband_ε2": {"0.5 eV": 43, "0.75 eV": 25, "1 eV": 31, "1.25 eV": 36, "1.5 eV": 30, "2 eV": 18, "3 eV": 18, "5 eV": 8.4}, "colour_CIELAB": {"L*": 75, "a*": 1, "b*": -5, "C*": 5}, "sunlight_absorbed_by_an_opaque_piece_percent": 47, "daylight_through_a_10_nm_film_percent": 23, "absorption_of_a_small_sphere_in_water_um2_per_um3": {"400 to 700 nm": 10, "700 to 1350 nm": 3.7}, "mean_interband_ε2_from_800_to_2500_nm": 32}, "structure": {"cell": {"a": 5.94}, "sites": [["V", "4a", 0, 0, 0], ["Cr", "4c", 0.25, 0.25, 0.25], ["Mn", "4d", 0.75, 0.75, 0.75], ["Al", "4b", 0.5, 0.5, 0.5]], "relaxed_in": "r²SCAN", "starting_structure": "a calculated one from the Open Quantum Materials Database"}, "ground_state": {"method": "r²SCAN", "program": "dft", "energy_above_hull_meV_per_atom": 0, "magnetic_order": "ferrimagnetic"}, "notes_on_the_results": {"notes": ["In this method it is a semimetal, whose few free carriers depend on how the Fermi level is smeared. Their plasma energy comes out about 1.2 eV, which is too rough to count as a value, and the plasmon gets none either.", "Up to 8 eV, the mean ε₂ of the transitions between bands has local peaks of 38 at 1.2 eV, 23 at 2.7 eV and 5.8 at 7.4 eV. It is already over 1 at 0.3 eV, the lowest energy that is looked at, so no onset is given.", "The absorption of a small sphere of it in water has no strong, clear peak between 0.5 and 5 eV, but rises to 64 μm² per μm³ by 5 eV. The sphere's plasmon needs ε₁ near −3.5 and a small ε₂."]}, "run_times": {"this_property": ["r²SCAN single point with independent-particle optics (4 atoms, 16×16×16 k-mesh, 33 empty bands, k·p interpolation between the k-points, spin-polarised): 13 min on 4 vCPUs (AMD EPYC)."]}}